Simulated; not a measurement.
{"formula": "ZnMn2S4", "space_group": "Fd-3m", "property": "plasma frequency and Fermi velocity", "method": {"name": "r²SCAN", "program": "The DFT code and BoltzTraP2 26.3.1", "known_error": "In our tests on 28 metals, its plasma frequencies missed the measured ones by 13% in the median and were mostly too high, most of all in the magnets Fe and FeSn, at 1.7 and 2.6 times the measured."}, "notes": ["BoltzTraP2 interpolated the bands from 84 irreducible k-points. The sums over the Fermi surface are at 300 K, without spin–orbit coupling. The plasma frequency is Drude's, unscreened. All electrons are taken to have one mean free path λ, which isn't calculated. Correlations that make electrons heavier are left out.", "These are the figures of the magnetic order that is given, and can change much with that order.", "The remaining notes are on the crystal's structure and ground state.", "Without a U, r²SCAN can turn an insulating sulfide or selenide with moments into a metal, as r²SCAN did GaV₄S₈ in our tests, though most such metals had no gap in HSE06 either.", "r²SCAN can give a metal moments that are too large, or that the real one lacks, and can choose the wrong order."], "caution": "The crystal's structure or ground state is in some doubt; see the notes after the results.", "structure": {"origin_choice": 2, "cell": {"a": 10.112}, "sites": [["Zn", "8a", 0.125, 0.125, 0.125], ["Mn", "16d", 0.5, 0.5, 0.5], ["S", "32e", 0.2579, 0.2579, 0.2579]], "relaxed_in": "r²SCAN", "starting_structure": "a calculated one from the Materials Project"}, "values": {"plasma_frequency_eV": 2.35, "rms_fermi_velocity_1e5_m_per_s": 2.96, "resistivity_times_mean_free_path_1e-16_ohm_m2": 28.0, "spin_polarisation_of_current_percent": 100}, "ground_state": {"method": "r²SCAN", "program": "dft", "energy_above_hull_meV_per_atom": 39, "magnetic_order": "ferromagnetic"}, "notes_on_the_results": {"notes": ["The mean plasma frequency is 2.35 eV for the majority spin and 0.00 eV for the minority spin, which add in squares. In these sums the two spins have 0.45 and 0.00 states per eV and atom. With one relaxation time, the current's spin polarisation is 100%, in favour of the majority spin.", "The remaining notes are on the crystal's structure and ground state.", "The Mn ions lie on a symmetry axis and, by a rough count from the net moment, may have their d level partly filled, and no run started from a Jahn–Teller distortion that alternates from ion to ion. So r²SCAN could have missed a gap that needs such a distortion, or an order of the orbitals or charges."]}, "run_times": {"this_property": ["r²SCAN single point with band energies, 5 runs (14 atoms, 7×7×7 k-mesh, spin-polarised): from 10 s (bands at 20 k-points) to 74 s (bands at 320 k-points) on 16 vCPUs (AMD EPYC), summing to 2.8 min.", "BoltzTraP2, band interpolation and Boltzmann transport, 3 runs (14 atoms): from 3 s (8 bands, 20 irreducible k-points) to 3 s (9 bands, 84 irreducible k-points) on 4 vCPUs (AMD EPYC), summing to 9 s.", "Together these used 46 vCPU-minutes."]}}